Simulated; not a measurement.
{"formula": "Ca3Pd2", "space_group": "R-3", "property": "surface energy and work function", "of": {"face": "(1 0 -1 0)", "termination": "Ca2Pd, with Pd at 0.16 Å beneath it as cut"}, "method": {"name": "r²SCAN on a slab", "program": "dft", "known_error": "In our r²SCAN tests, work functions were 0.2 eV too low on average and up to 0.7 (37 faces of 16 crystals), and five elements' mean surface energies within 21% of measurement; compounds' are untested."}, "notes": ["The surface stress is rough: in our test on one face of a metal, it went from 0.8 to 1.9 N/m with the mesh and the thickness.", "The cut breaks 15.9 Ca–Pd (2.92 to 3.37 Å), 6.6 Ca–Ca (3.53 to 3.71 Å) and 1.3 Pd–Pd (2.85 Å) bonds per nm², for the two new faces together.", "The slab is bare and stoichiometric. A learned potential (PET-OMat) chose its cut and starting positions, from which r²SCAN relaxed it. A reconstruction may have been missed, and no other thickness was tried."], "values": {"surface_energy_J_per_m2": 0.74, "work_function_eV": 2.97, "tensile_surface_stress_averaged_over_directions_N_per_m": 0.4, "outer_atoms_move_out_from_slab_middle_A": {"Ca": -0.1, "Pd": -0.54}}, "structure": {"cell": {"a": 8.924, "c": 16.886}, "sites": [["Ca", "3a", 0, 0, 0], ["Ca", "6c", 0, 0, 0.2036], ["Ca", "18f", 0.0119, 0.2616, 0.5933], ["Pd", "18f", 0.0213, 0.6093, 0.5657]], "relaxed_in": "r²SCAN", "starting_structure": "a calculated one from the Materials Project", "slab": {"atoms": 60, "thickness_A": 10.3, "surface_cell": {"a": 8.92, "b": 16.89, "gamma": 90.0}}}, "ground_state": {"method": "r²SCAN", "program": "dft", "energy_above_hull_meV_per_atom": 0, "magnetic_order": "none"}, "run_times": {"this_property": ["The learned potential PET-OMat, first guess at the structure, which DFT may not use (15 atoms): 8 s on 4 vCPUs (AMD EPYC).", "The learned potential PET-OMat, screening and relaxations of candidate slabs, 3 runs (at most 112 atoms): from 33 s (1 face) to 3.8 min (15 faces) on 16 vCPUs, summing to 5.0 min.", "r²SCAN relaxation in a fixed cell, 4 runs (cell with vacuum): from 53 s (30 atoms, 25 k-points, 4 steps) to 4.2 min (75 atoms, 12 k-points, 5 steps) on 16 vCPUs (AMD EPYC), summing to 10 min.", "r²SCAN single point, 7 runs: from 66 s (15 atoms, 728 k-points) to 2.8 min (75 atoms, 20 k-points, cell with vacuum) on 16 vCPUs (AMD EPYC), summing to 13 min.", "Together these used 7.6 vCPU-hours.", "These runs were for 4 cuts of its faces together."]}}